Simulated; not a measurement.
{"formula": "Sc6Mn2Sb", "space_group": "Immm", "property": "electric field gradients and quadrupole couplings", "method": {"name": "r²SCAN", "program": "dft", "known_error": "In our tests on 74 crystals, none a known magnet or with a U, 83 quadrupole couplings lay typically 10% from the measured ones, but small ones can be far off, and in four salts with nearly degenerate d orbitals Fe's Mössbauer splittings were mostly 1.6 to 3 times too large."}, "notes": ["The gradients are for atoms at rest. Vzz is the tensor's principal value of largest size. A coupling is the size of eQVzz/h, for the isotope's tabulated quadrupole moment Q (Stone, IAEA, INDC(NDS)-0833, 2021). A site's number counts its element's sites in the structure's order.", "Spin–orbit coupling is left out, which can move the gradients at and beside Sb. In our tests it moved some heavy elements' by next to nothing, and Bi's in Bi₂Se₃ by over half.", "The remaining notes are on the crystal's structure and ground state.", "r²SCAN can give a metal moments that are too large, or that the real one lacks, and can choose the wrong order."], "caution": "Some of these results are doubtful; see the notes after them.", "structure": {"cell": {"a": 8.931, "b": 9.295, "c": 9.427}, "sites": [["Sc", "8l", 0, 0.2136, 0.188], ["Sc", "8m", 0.2809, 0, 0.2426], ["Sc", "8n", 0.3109, 0.2774, 0], ["Mn", "4e", 0.1304, 0, 0], ["Mn", "4i", 0, 0, 0.3799], ["Sb", "2b", 0, 0.5, 0.5], ["Sb", "2d", 0.5, 0, 0.5]], "relaxed_in": "r²SCAN", "starting_structure": "a calculated one from the Alexandria database"}, "values": {"sites": {"Sc1": {"Vzz_1e21_V_per_m2": 0.98, "asymmetry": 0.38, "isotope": "45Sc", "quadrupole_coupling_size_MHz": 5.19, "highest_NQR_line_MHz": 1.1}, "Sc2": {"Vzz_1e21_V_per_m2": 1.26, "asymmetry": 0.5, "isotope": "45Sc", "quadrupole_coupling_size_MHz": 6.71, "highest_NQR_line_MHz": 1.4}, "Sc3": {"Vzz_1e21_V_per_m2": -5.01, "asymmetry": 0.8, "isotope": "45Sc", "quadrupole_coupling_size_MHz": 26.6, "highest_NQR_line_MHz": 5.32}, "Mn1": {"Vzz_1e21_V_per_m2": -7.02, "asymmetry": 0.13, "isotope": "55Mn", "quadrupole_coupling_size_MHz": 56.0, "highest_NQR_line_MHz": 16.7}, "Mn2": {"Vzz_1e21_V_per_m2": 5.21, "asymmetry": 0.11, "isotope": "55Mn", "quadrupole_coupling_size_MHz": 41.6, "highest_NQR_line_MHz": 12.4}, "Sb1": {"Vzz_1e21_V_per_m2": -2.76, "asymmetry": 0.55, "Vzz_axis": "along b", "isotope": "121Sb", "quadrupole_coupling_size_MHz": 36.2, "highest_NQR_line_MHz": 10.3}, "Sb2": {"Vzz_1e21_V_per_m2": -5.38, "asymmetry": 0.45, "Vzz_axis": "along c", "isotope": "121Sb", "quadrupole_coupling_size_MHz": 70.6, "highest_NQR_line_MHz": 20.4}}}, "ground_state": {"method": "r²SCAN", "program": "dft", "energy_above_hull_meV_per_atom": 92, "magnetic_order": "antiferromagnetic"}, "notes_on_the_results": {"notes": ["By Löwdin's projections, Sb1's p orbital along the axis of Vzz holds 1.36 electrons, and the two across it 1.35 each on average; Sb2's p orbital along the axis of Vzz holds 1.41 electrons, and the two across it 1.36 each on average. These counts move charge from anions to cations, so they compare only between sites with like neighbours, and to about 0.03 electron. In our tests an imbalance of under 0.2 electron followed the gradient poorly.", "At Sc1, Sc2, Sc3, Mn1 and Mn2, a coarser mesh of k-points may change the gradient by up to a quarter, or by 0.04 × 10²¹ V/m² where it is small.", "The gradients are those of the magnetic state, whose order, uneven filling of the orbitals or slight distortion can give a site a gradient or an asymmetry that the structure's symmetry forbids. Where it makes a site's atoms differ, the largest is given. Vzz runs from −1.20 to +1.26 at Sc2. An NQR line leaves out the hyperfine field of that order, which would split it.", "Where the asymmetry is near 1, Vzz's sign and axis say little.", "The remaining notes are on the crystal's structure and ground state.", "In its magnetic order, a distortion shifts atoms by up to 0.04 Å, which is averaged out in the structure that is given."]}, "run_times": {"this_property": ["r²SCAN single point with electric field gradients, 2 runs (18 atoms, spin-polarised): 7.0 min (256 k-points) and 12 min (500 k-points) on 16 vCPUs (Intel Xeon).", "r²SCAN single point (18 atoms, 256 k-points, spin-polarised): 8.7 min on 16 vCPUs (Intel Xeon).", "Together these used 7.5 vCPU-hours."]}}